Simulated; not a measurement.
{"fragment": "Al(CH3)2", "formula": "AlC2H6", "covered_by": "N(CH3)2*, 5 in the cell, or 3.6 a nm²", "face": "Al₃Ta(110)", "about": "Part of a network of reactions for the thermal atomic layer deposition of Al3Ta on itself. The slab was cut from the crystal at rev-vdW-DF2's lattice (a = 3.846, c = 8.550 Å), and is 8.1 Å thick, with its lowest 57% of atoms held and Al outermost. In rev-vdW-DF2 it had the lowest surface energy of 23 endings of 9 low-index faces that aren't polar, each in its smallest cell, at chemical potentials midway between those of the film's equilibria with its two neighbouring solids. In rev-vdW-DF2's tests of this slab with Cl, CO and an adatom, a finer k-mesh than the energies' moved an energy of adsorption by up to 0.01 eV (0.7%), a wider cell (where the site was the same) by 0.01 eV (0.6%), and more held layers by 0.04 eV (2.3%), where the percentages are of those energies' mean size.", "method": "Plane-wave PAW DFT in our DFT code. rev-vdW-DF2 made the structures and vibrations, from starts that learned potentials proposed, and r²SCAN+rVV10, optB88-vdW and RPBE are single points on those structures. optB88-vdW is close kin to rev-vdW-DF2, so their agreement shows little. RPBE has no dispersion, so it binds large fragments too weakly, to the slab and to each other. A star marks what is adsorbed. Energies are electronic, with no zero-point energy unless they say so. PET-MAD ran with D3 dispersion. The slab is Al66Ta18, with its lowest 48 atoms held, in a cell of 1.40 nm² by 25 Å, with a dipole correction. Its k-mesh is 2×2 shifted for structures and 3×3 for energies, which are extrapolated from a Gaussian smearing of 0.2 eV. Each energy had a search for lower electronic states. rev-vdW-DF2's also tested for a magnet, and the other methods have spin only where it found one. In a bond or a structure the slab's atoms are marked (s) and the layer's (l), and z is from the slab's highest atom under the layer alone. Atoms count as bonded within 1.22 times the sum of their covalent radii plus 0.1 Å, and hollows of different stacking aren't told apart. Wavenumbers are with the slab held still, so by the reduced mass the stretch of a bond to one of its atoms is too low, by up to about half where that atom is much the lighter. The layer is held still too, so the stretch of a heavy atom's bond to one of its light atoms can be several times too low. The layer's copies are spectators, and whatever the equation names is added to them. Every structure has that same count, which stay whole on the slab but are arranged anew, and its energy is taken against the layer alone, as its own search arranged it, which needn't be the lowest way. What is added can squeeze the spectators into the rest of a small cell, which can cost more than on a wide face at this coverage. Only a metal atom that is added, bare or in a complex, may bond to spectators, and not if one of its ligands is their like. Any other bond to one counts as another species, and so as another step. Whether such a layer would form, or last at a process's temperature, isn't tested here.", "the_layer_alone_in_rev-vdW-DF2": {"copies_by_their_bonds": {"N to 2 Al": 5}}, "known_errors": ["Against 9 binding energies of H, O and small molecules on Ru, Rh and Ir, derived from measurements, the mean absolute error was 0.33 eV (29% of the mean size) in rev-vdW-DF2, 0.49 (43%) in r²SCAN+rVV10, 0.33 (29%) in optB88-vdW and 0.29 (25%) in RPBE. In rev-vdW-DF2, all of them were too strong. RPBE's error is mostly that of NH₃ and two alkanes, which it binds too weakly or not at all. In rev-vdW-DF2, 7 differences between them of over 0.2 eV (0.61 on average) were 25% off, and 100% had the right sign. So rev-vdW-DF2 missed our pass mark (0.2 eV and 25%, with differences under 50% off and 85% right in sign). Trends between faces are barely tested. No measured case had a halogen, a precursor or a large ligand, or was on Mo or a compound.", "In all 26 whole reactions that were checked against tabulated enthalpies (of metal halides, carbonyls and RuO₄), all four methods put the way from the gaseous precursor to the film too far uphill, by a mean 1.6 to 1.9 eV a molecule (47% to 57% of the mean size). Their spread doesn't show this error, and how it's shared among the steps is unknown.", "That check is of clean faces. Among spectators only two values were checked, water's binding among O on Ru and CO's barrier to burning among O on Rh (with 0.44 of a layer, against the measured 0.5), and the mean absolute error was 0.18 eV (20% of the mean size) in rev-vdW-DF2, 0.33 (37%) in r²SCAN+rVV10, 0.18 (21%) in optB88-vdW and 0.27 (30%) in RPBE. These are too few for a pass.", "A lower arrangement may exist. A fragment that is no step's reactant has seldom had such a start.", "Of 161 random states and tops on covered faces, a search twice as long from another seed found one lower by over 0.1 eV for 29 (18%), by 1.12 eV at most, and only a higher one for 25. It found one for 1 of the 2 that had none.", "In 14 random cases with no spin in the narrower cells, VASP's r²SCAN+rVV10 gave the saddles' heights over their two ends within 0.008 eV of this program's on average (1.0% of their mean size), and 0.04 eV at worst."], "search": "The learned potential PET-MAD relaxed 68 starts, and then 32 changes to the lowest. Some were set aside, as it broke up (9 starts); one of the slab's atoms left its site (1 start). Another learned potential relaxed the lowest again. DFT relaxed 4 of the proposed structures.", "reaction": "Al(solid) + 2 CH4(g) → Al(CH3)2* + H2(g)", "its_energy_eV": {"covered": {"rev-vdW-DF2": 0.84, "r²SCAN+rVV10": 0.77, "optB88-vdW": 0.64, "RPBE": 1.93, "range": "1.29 eV, 123% of their mean size (0.20 eV without RPBE)", "signs": "agree"}, "clean": {"rev-vdW-DF2": 0.68, "r²SCAN+rVV10": 0.72, "optB88-vdW": 0.55, "RPBE": 1.28}}, "rise_from_the_clean_face_eV": {"rev-vdW-DF2": 0.16, "r²SCAN+rVV10": 0.04, "optB88-vdW": 0.09, "RPBE": 0.65, "range": "0.61 eV, 260% of their mean size (0.12 eV without RPBE)", "signs": "agree"}, "in_rev-vdW-DF2": {"bonded": "Al to 2 Al and 1 Ta; C to 1 Al; Al to a spectator's N", "bonded_on_the_clean_face": "Al to 4 Al and 1 Ta", "bonds_to_the_slab_Å": {"Al1–Al(s)": [2.66, 2.85], "Al1–Ta(s)": [2.85], "C6–Al(s)": [2.32]}, "own_bonds_Å": {"Al1–C2": 2.0, "C2–H3": 1.1, "C2–H4": 1.11, "C2–H5": 1.11, "Al1–C6": 2.13, "C6–H7": 1.1, "C6–H8": 1.1, "C6–H9": 1.1}, "bader_charge_e": 0.16, "bader_charges_e": {"Al1": 1.74, "C2": -0.68, "H3": -0.02, "H4": -0.03, "H5": -0.03, "C6": -0.83, "H7": 0.01, "H8": -0.0, "H9": -0.01}, "work_function_eV": {"the_layer_alone": 3.1, "with_it": 3.35}, "wavenumbers_cm-1": "113 138 162 167 192 228 275 304 312 429 516 589 614 648 677 1166 1176 1387 1390 1401 1406 2895 2920 2951 2981 3015 3023", "to_the_nearest_spectators_Å": ["Al1–N(l) 1.99", "H8–H(l) 1.87", "H9–H(l) 2.04"], "structure_Å": "Al1 0.00 0.00 1.46; C2 -0.21 -1.37 2.90; H3 0.51 -2.20 2.84; H4 -1.22 -1.81 2.86; H5 -0.10 -0.92 3.90; C6 -1.65 1.20 2.09; H7 -1.26 1.08 3.12; H8 -2.48 0.49 1.98; H9 -2.07 2.22 2.09; Ta(s) 0.27 -0.34 -1.36; Al(s) -1.16 1.83 -0.09; Al(s) 1.66 1.83 0.05; N(l) 1.40 1.31 1.99; H(l) -4.09 0.74 2.89; H(l) -2.29 4.23 1.85"}, "run_times": ["a search for a fragment's layers with the learned potential PET-MAD (174 atoms): 5,022 s on 16 vCPUs (AMD EPYC).", "anneals by molecular dynamics, and relaxations with a learned potential, and not DFT (129 atoms): 74 s on one shared H100.", "relaxations with a learned potential, and not DFT, 2 runs (129 to 138 atoms): 1 s each on one shared H100.", "rev-vdW-DF2 relaxation of a slab in our DFT code, 9 runs (129 to 138 atoms): 98 to 742 s each on 16 vCPUs (AMD EPYC, Intel Xeon).", "rev-vdW-DF2 single point on a slab in our DFT code, with a search for lower electronic states, 3 runs (129 to 138 atoms): 54 to 320 s each on 16 vCPUs (AMD EPYC, Intel Xeon).", "a search for a fragment's poses with the learned potential PET-MAD (93 atoms): 493 s on 16 vCPUs (Intel Xeon).", "a search for a fragment's poses among spectators with the learned potential PET-MAD (138 atoms): 654 s on 16 vCPUs (Intel Xeon).", "r²SCAN+rVV10 single point on a slab in our DFT code, with a search for lower electronic states, 2 runs (129 to 138 atoms): 140 to 218 s each on 16 vCPUs (AMD EPYC).", "optB88-vdW single point on a slab in our DFT code, with a search for lower electronic states, 2 runs (129 to 138 atoms): 62 to 65 s each on 16 vCPUs (AMD EPYC).", "RPBE single point on a slab in our DFT code, with a search for lower electronic states, 2 runs (129 to 138 atoms): 51 to 56 s each on 16 vCPUs (AMD EPYC).", "rev-vdW-DF2 force constants of an adsorbate by finite differences in our DFT code, 2 runs (138 atoms): 491 to 1,396 s each on 16 vCPUs (AMD EPYC, Intel Xeon)."]}